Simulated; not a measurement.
{"formula": "Au2SnBi", "space_group": "Pmmn", "property": "optical response and colour of a metal", "method": {"name": "r²SCAN+rVV10", "program": "dft", "known_error": "In our tests on 21 metals, its reflectance near 633 nm missed the measured one by 4 percentage points in the median, but by 19 to 28 in copper, TiN and AuAl₂, and in an earlier test by 38 in VN."}, "notes": ["The spectrum is that of independent particles, without local fields or spin–orbit coupling. The free electrons' damping isn't calculated, but taken as 0.1 eV. The transitions between bands are smeared by 0.1 eV, and their lifetimes, which would smooth peaks and dips, are left out.", "A reflectance is a flat surface's at normal incidence, and the colour is that of its mirror reflection in daylight. They and ε are means over polarisations. The film is free-standing and has that mean ε, and the sunlight is AM1.5G. The sphere is far smaller than the wavelength, and a value for a range is a mean over photon energy.", "r²SCAN+rVV10 puts the filled d bands of Au too high, so any transitions from them begin too low, in a true metal by some tenths of an eV.", "The lowest plasmon is taken as the first energy at which ε₁ rises through zero with an ε₂ under 2, or under 5 if that zero is sharp. The strongest peak of energy loss can lie far higher. Over 8 eV ε₁ often grazes zero, so the plasmon can be many eV wide, and another zero could have counted. Its energy hasn't been tested against measurement."], "values": {"unscreened_plasma_energy_of_free_electrons_eV": 6.5, "least_unscreened_plasma_energy_over_polarisations_eV": 6.33, "polarisation_of_plasmon_and_onset": "none, as they are those of the mean ε", "lowest_plasmon_eV": 11.4, "interband_onset_eV": null, "reflectance_percent": {"450 nm": 66, "550 nm": 74, "633 nm": 76, "650 nm": 76}, "permittivity_at_633_nm": {"ε1": -21, "ε2": 20}, "interband_ε2": {"0.5 eV": 120, "0.75 eV": 59, "1 eV": 39, "1.25 eV": 34, "1.5 eV": 32, "2 eV": 19, "3 eV": 11, "5 eV": 4.8}, "plasmonic_quality_−ε1/ε2_at_633_nm": 1.0, "colour_CIELAB": {"L*": 89, "a*": -1, "b*": 7, "C*": 7}, "sunlight_absorbed_by_an_opaque_piece_percent": 24, "daylight_through_a_10_nm_film_percent": 23, "width_of_hyperbolic_range_eV": 0.0, "absorption_of_a_small_sphere_in_water_um2_per_um3": {"400 to 700 nm": 15, "700 to 1350 nm": 2.8}, "mean_interband_ε2_from_800_to_2500_nm": 49}, "structure": {"origin_choice": 2, "cell": {"a": 4.388, "b": 5.561, "c": 7.837}, "sites": [["Au", "4e", 0.25, 0.5002, 0.2307], ["Sn", "2a", 0.25, 0.25, 0.9159], ["Bi", "2b", 0.25, 0.75, 0.5782]], "relaxed_in": "r²SCAN+rVV10", "starting_structure": "a calculated one from the Alexandria database"}, "ground_state": {"method": "r²SCAN+rVV10", "program": "dft", "energy_above_hull_meV_per_atom": 0, "magnetic_order": "none"}, "notes_on_the_results": {"notes": ["The free electrons' plasma energy is 6.50 eV (6.8 along a, 6.3 along b and 6.4 along c). With the transitions between bands, the lowest plasmon lies at 11.40 eV, where the mean ε₁ rises through zero and ε₂, with the free electrons' part, is 1.3.", "The mean ε₂ of the transitions between bands is already over 1 at 0.3 eV, the lowest energy that is looked at, so no onset is given. A clear window, in which it stays under 1 just above the plasmon, is looked for only where the plasmon lies under 5 eV.", "At 633 nm, depending on the polarisation, it reflects 79% along a, 71% along b and 78% along c, a contrast of 7 points by the unrounded values.", "The absorption of a small sphere of it in water has no strong, clear peak between 0.5 and 5 eV, but rises to 113 μm² per μm³ by 5 eV. The sphere's plasmon needs ε₁ near −3.5 and a small ε₂."]}, "run_times": {"this_property": ["r²SCAN+rVV10 single point with independent-particle optics (8 atoms, 300 k-points, 75-point k-mesh for the optics, 122 bands, k·p interpolation between the k-points): 85 s on 4 vCPUs (AMD EPYC)."]}}